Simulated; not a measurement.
{"title": "On LaCl₃(10-10), one La atom takes 3 hfac in exchange for the surface's halide", "sort": "ligand exchange", "process": "A model of a step in thermal atomic layer etching. Materials and reagents are varied systematically, so this pair needn't be a known or workable etch.", "surface": "LaCl₃(10-10). The reacting atom is one of the top La atoms, chosen for its low coordination. It starts with 8 Cl as neighbours, of which no Cl is terminal.", "notation": "Each energy is that of its equation's right side less the left, so it's negative where energy is released. What isn't in square brackets is a gas. hfac is hexafluoroacetylacetonate.", "series": [{"series": "On LaCl₃(10-10), one La atom takes 3 of an anionic ligand in exchange for the surface's halide", "what_changes": "the ligand", "here": "hfac"}, {"series": "On LaCl₃(10-10), one La atom takes one hfac after another", "what_changes": "their number", "here": 3}, {"series": "On chlorides, heavier halides and chlorinated surfaces, a metal atom takes as many hfac as its valence", "what_changes": "the surface", "here": "LaCl₃(10-10)"}], "method": {"slab": "The slab was cut from the crystal, at r²SCAN+rVV10's lattice, as a stoichiometric and nonpolar one whose ending the learned potential PET-MAD chose. Both its sides were relaxed in r²SCAN+rVV10 before its lowest atoms were held. For this record DFT relaxed all but the 24 held atoms of the slab's 96 (La₂₄Cl₇₂), in a periodic cell of 14.92 by 15.09 Å at 60° (1.96 nm²) that is 32.5 Å high.", "dft": "Plane-wave PAW DFT in our DFT code, with a cutoff of 570 eV (around which the plane waves fade out), the Γ point alone, Gaussian smearing of 0.02 eV and a dipole correction. Each gas is one molecule in a box, at the same cutoff. Structures were converged on r²SCAN+rVV10's own forces, to 0.03 eV/Å unless a doubt says otherwise, by our optimiser, in which a learned potential only chooses the next point. Each energy is then a single point with a search for lower electronic states, magnetic ones included. The values in HSE06-D3(BJ), rev-vdW-DF2, RPBE and ωB97M-V are such single points on r²SCAN+rVV10's structures, and not those methods' own minima or saddles. RPBE has no dispersion term, so can put a state that dispersion binds, as it does a large adsorbed molecule, far too high.", "search": "Each changed surface was searched with the potential PET-MAD-S 1.6, learned from r²SCAN without spin, with D3(BJ) added, in 432 to 480 relaxations from random starts, short hot dynamics, ligands placed anew and hops of anions. Only forms in which every ligand is whole and bonded to the reacting atom, and no other metal atom has moved by over 1.6 Å, were counted. Those counts include a deeper search, from new starts and with more moves of anions, for the surface with 2 hfac on its La atom and 2 Cl fewer, the surface with 3 hfac on its La atom and 3 Cl fewer and the surface without its La atom and 3 Cl. The vacancy was also searched without the limit on moves, which gained 0.1 eV at most. Molecules' shapes and spins were searched with the learned potential OrbMol-v2. DFT relaxed the lowest one or few of each, and its own lowest is given. A lower form may exist.", "crystal": "The bulk crystal is LaCl₃ in the space group P6_3/m, relaxed in r²SCAN+rVV10, with a 4×4×5 mesh of k-points."}, "known_errors": ["This sort missed our check against the temperatures at which chlorosilanes and TiCl₄ begin to etch fluoride powders, which tests only an order. Over 17 cases, the energy of an atom's whole removal from one flat face in r²SCAN+rVV10 put 28 of 38 like pairs (74%) in the measured order, where the mark was 75% and chance gives 50%. Those cases rest on seven slabs, and no other ligand or sort of surface was tested.", "A search with twice the effort and another seed led DFT to a form of one of the changed surfaces over 0.1 eV lower in 11 of 46 repeated cases (by up to 1.33 eV). Those repeats were made without any deeper search. On halides, slabs with 1.5 to 2.1 times the atoms changed 12 cases' energies by 0.076 eV on average (2.1% of their mean size), and by at most 0.22. VASP, on the same structures and where it found the same total moments, changed 26 cases' energies by 0.035 eV on average (1.3% of their mean size), and by at most 0.18. A finer k-mesh changed 24 cases' energies by 0.007 eV on average (0.2% of their mean size), and by at most 0.08.", "With two or more ligands on the atom, one search alone can miss a far lower form. ", "Molecules and crystals passed our check of the changes between like cases, against measured or tabulated enthalpies, which include the vibrations that these energies lack. r²SCAN+rVV10's mean errors, with their shares of the enthalpies' mean size, were 0.17 eV (5%) for 19 sublimations of halides, 0.10 eV (9%) for 13 gaseous dimers and adducts, 0.31 eV (33%) for 9 gas reactions that each exchange two to four F for Cl (half of it from InF₃ alone) and 0.33 eV (35%) for 4 reactions that form gaseous acetylacetonates. In the first two groups its values mostly lie above the enthalpies. On r²SCAN+rVV10's structures the four shares were 4, 8, 50 and 52% in HSE06-D3(BJ); 11, 10, 39 and 46% in rev-vdW-DF2; 43, 42, 41 and 53% in RPBE; 4, 5, 35 and 24% in ωB97M-V.", "Energies are electronic ones, extrapolated to no smearing, with no zero-point, thermal or entropy terms and no spin–orbit coupling. They hold for this slab and coverage, and the slab's size wasn't varied for this case.", "These are differences between minima. No barrier was calculated, nor any decomposition of the ligands, and each gas is the one written molecule, though some would condense or form larger ones."], "values": [{"quantity": "energy to take up the last ligand from its acid", "definition": "[the surface with 2 hfac on its La atom and 2 Cl fewer] + Hhfac → [the surface with 3 hfac on its La atom and 3 Cl fewer] + HCl", "eV": {"r²SCAN+rVV10": 0.19, "HSE06-D3(BJ)": 0.34, "rev-vdW-DF2": 0.27, "RPBE": 1.09, "ωB97M-V": 0.18}, "agreement": "The 4 methods with dispersion agree on the sign, and span 0.16 eV, or 84% of r²SCAN+rVV10's value. RPBE, without dispersion, has the same sign as r²SCAN+rVV10."}, {"quantity": "energy for the atom to leave with its ligands", "definition": "[the surface with 3 hfac on its La atom and 3 Cl fewer] → [the surface without its La atom and 3 Cl] + La(hfac)₃", "eV": {"r²SCAN+rVV10": 3.94, "HSE06-D3(BJ)": 3.59, "rev-vdW-DF2": 3.22, "RPBE": -1.02, "ωB97M-V": 4.31}, "agreement": "The 4 methods with dispersion agree on the sign, and span 1.09 eV, or 28% of r²SCAN+rVV10's value. RPBE, without dispersion, has the opposite sign to r²SCAN+rVV10."}, {"quantity": "energy for the atom to leave as its plain halide", "definition": "[the starting surface] → [the surface without its La atom and 3 Cl] + LaCl₃", "eV": {"r²SCAN+rVV10": 4.93, "HSE06-D3(BJ)": 5.1, "rev-vdW-DF2": 4.51, "RPBE": 2.21, "ωB97M-V": 5.44}, "agreement": "The 4 methods with dispersion agree on the sign, and span 0.93 eV, or 19% of r²SCAN+rVV10's value. RPBE, without dispersion, has the same sign as r²SCAN+rVV10."}, {"quantity": "energy of the whole removal from this site", "definition": "[the starting surface] + 3 Hhfac → [the surface without its La atom and 3 Cl] + La(hfac)₃ + 3 HCl", "eV": {"r²SCAN+rVV10": 3.6, "HSE06-D3(BJ)": 3.83, "rev-vdW-DF2": 3.21, "RPBE": 1.38, "ωB97M-V": 3.85}, "agreement": "The 4 methods with dispersion agree on the sign, and span 0.64 eV, or 18% of r²SCAN+rVV10's value. RPBE, without dispersion, has the same sign as r²SCAN+rVV10."}, {"quantity": "energy of the whole removal from the bulk crystal", "definition": "[one La atom's share of the bulk crystal] + 3 Hhfac → La(hfac)₃ + 3 HCl", "eV": {"r²SCAN+rVV10": 2.16, "HSE06-D3(BJ)": 2.38, "rev-vdW-DF2": 1.89, "RPBE": 0.67, "ωB97M-V": 2.21}, "agreement": "The 4 methods with dispersion agree on the sign, and span 0.49 eV, or 23% of r²SCAN+rVV10's value. RPBE, without dispersion, has the same sign as r²SCAN+rVV10."}], "notes": ["With 2 hfac, a ligand is mainly bonded to a neighbouring La atom.", "In the search for the surface with 3 hfac on its La atom and 3 Cl fewer, the learned potential met a form 0.29 eV below its own lowest, in which a ligand was no longer bonded to the reacting atom, and which DFT didn't calculate. That form was passed over, so the state may be metastable."], "states": {"about": "All of these are r²SCAN+rVV10's, unless a key names another method. An atom's number is its place in the cell, and a bonded neighbour is any atom within about 1.3 times the sum of the covalent radii. A slab's gap and edges are those of the whole thin slab at its k-points, surface states and underside included, so they aren't the material's own. Where a molecule has no bound empty level, its LUMO is a state of its box. The dipole is the whole cell's, and is positive where its positive end is on top. Numbers differ from state to state. Positions are those of the reacting atom, its ligands and their bonded neighbours, or of the atoms around a vacancy, with the vacuum along +z.", "each": [{"state": "the starting surface", "formula": "La₂₄Cl₇₂", "bonded_neighbours_Å": {"La22": "8 Cl at 2.87 to 3.00"}, "bonds_that_tie_it_to_the_surface_Å": {"La22": [2.87, 2.87, 2.89, 2.93, 2.95, 2.95, 3.0, 3.0]}, "bader_charges_e": {"La22": 2.14}, "gap_eV": {"r²SCAN+rVV10": 4.34, "HSE06-D3(BJ)": 5.71}, "band_edges_from_the_vacuum_eV": {"r²SCAN+rVV10": {"highest_filled": -8.01, "lowest_empty": -3.68}, "HSE06-D3(BJ)": {"highest_filled": -8.57, "lowest_empty": -2.87}}, "dipole_e_Å": -0.01, "positions_Å": "La22 11.19 1.09 16.20; Cl56 10.42 -1.09 14.37; Cl57 13.23 -1.09 16.48; Cl65 12.98 1.09 13.88; Cl75 10.42 3.28 14.37; Cl76 13.23 3.28 16.48; Cl77 8.31 1.09 15.90; Cl85 10.32 -1.09 17.85; Cl89 10.31 3.28 17.85"}, {"state": "the surface with 2 hfac on its La atom and 2 Cl fewer", "formula": "La₂₄C₁₀H₂O₄Cl₇₀F₁₂", "other_starts_relaxed_by_dft_lie_higher_by_eV": [0.04, 0.1, 0.11], "bonded_neighbours_Å": {"La22": "O121 2.40, O109 2.59, O95 2.84, Cl76 2.92, Cl57 2.95, Cl56 2.96, Cl65 2.98, Cl74 2.99, Cl75 3.06"}, "bonds_that_tie_it_to_the_surface_Å": {"La22": [2.92, 2.95, 2.96, 2.98, 2.99, 3.06]}, "ligands'_bonds_to_metal_atoms_Å": ["hfac: O95–La14 2.56, O95–La22 2.84, O107–La14 2.41", "hfac: O109–La22 2.59, F112–La20 2.71, O121–La22 2.40"], "rise_from_its_starting_place_Å": 0.16, "bader_charges_e": {"La22": 2.22, "O95": -1.25, "O107": -1.2, "O109": -1.23, "O121": -1.22, "sum over the ligands": -1.58}, "gap_eV": {"r²SCAN+rVV10": 3.11, "HSE06-D3(BJ)": 3.97}, "dipole_e_Å": 0.44}, {"state": "the surface with 3 hfac on its La atom and 3 Cl fewer", "formula": "La₂₄C₁₅H₃O₆Cl₆₉F₁₈", "other_starts_relaxed_by_dft_lie_higher_by_eV": [0.06, 0.15, 0.42], "bonded_neighbours_Å": {"La22": "O134 2.42, O94 2.44, O122 2.48, O108 2.70, Cl86 2.91, Cl75 2.98, Cl74 3.03, Cl56 3.12, Cl64 3.23"}, "bonds_that_tie_it_to_the_surface_Å": {"La22": [2.91, 2.98, 3.03, 3.12, 3.23]}, "ligands'_bonds_to_metal_atoms_Å": ["hfac: O94–La22 2.44, O106–La14 2.31", "hfac: O108–La20 2.54, O108–La22 2.70, O120–La20 2.43", "hfac: O122–La22 2.48, F133–La14 2.79, O134–La22 2.42"], "rise_from_its_starting_place_Å": 0.58, "bader_charges_e": {"La22": 2.26, "O94": -1.23, "O106": -1.25, "O108": -1.26, "O120": -1.2, "O122": -1.21, "O134": -1.23, "sum over the ligands": -2.36}, "gap_eV": {"r²SCAN+rVV10": 3.06, "HSE06-D3(BJ)": 3.9}, "band_edges_from_the_vacuum_eV": {"r²SCAN+rVV10": {"highest_filled": -7.29, "lowest_empty": -4.23}, "HSE06-D3(BJ)": {"highest_filled": -7.75, "lowest_empty": -3.84}}, "dipole_e_Å": 0.21, "positions_Å": "La14 11.09 -3.59 16.32; La20 11.20 5.59 16.25; La22 11.13 1.38 16.78; Cl56 10.47 -1.07 14.98; Cl64 12.96 0.95 14.16; Cl74 10.42 3.29 14.54; Cl75 8.27 1.17 15.98; Cl86 13.18 3.43 16.47; O94 13.13 0.21 17.58; C95 13.90 -0.09 18.51; C96 14.63 1.04 19.29; F97 14.38 2.25 18.82; F98 14.22 1.00 20.58; F99 15.95 0.84 19.30; C100 14.15 -1.36 19.04; C101 13.47 -2.50 18.66; C102 13.74 -3.78 19.48; F103 12.66 -4.57 19.47; F104 14.02 -3.49 20.76; F105 14.77 -4.46 18.97; O106 12.64 -2.60 17.72; H107 14.85 -1.43 19.86; O108 10.21 3.74 17.69; C109 9.83 3.99 18.89; C110 8.55 3.26 19.31; F111 8.58 1.98 18.90; F112 7.50 3.85 18.73; F113 8.35 3.26 20.63; C114 10.43 4.81 19.82; C115 11.66 5.44 19.57; C116 12.45 6.04 20.74; F117 11.85 5.84 21.92; F118 13.67 5.51 20.79; F119 12.58 7.37 20.56; O120 12.21 5.57 18.46; H121 10.01 4.86 20.81; O122 11.46 1.79 19.21; C123 11.24 1.18 20.27; C124 11.62 1.90 21.59; F125 10.51 2.39 22.17; F126 12.45 2.92 21.37; F127 12.19 1.06 22.46; C128 10.60 -0.06 20.42; C129 10.12 -0.74 19.31; C130 9.34 -2.04 19.54; F131 8.08 -1.92 19.13; F132 9.34 -2.47 20.80; F133 9.92 -3.04 18.79; O134 10.20 -0.43 18.10; H135 10.46 -0.47 21.40"}, {"state": "Hhfac", "formula": "C₅H₂O₂F₆", "bonded_neighbours_Å": {"H1": "O14 1.01"}, "bader_charges_e": {"H1": 0.65, "O14": -1.16}}, {"state": "HCl", "formula": "HCl", "bonded_neighbours_Å": {"H1": "Cl2 1.28"}, "bader_charges_e": {"H1": 0.29, "Cl2": -0.29}}, {"state": "the surface without its La atom and 3 Cl", "formula": "La₂₃Cl₆₉", "other_starts_relaxed_by_dft_lie_higher_by_eV": [0.01, 0.19, 0.56], "bonded_neighbours_Å": {"Cl55": "La13 2.77, La14 2.88", "Cl73": "La21 2.77, La20 2.88", "Cl63": "La17 2.80, La16 2.80", "Cl85": "La20 2.76, La16 2.98", "Cl81": "La14 2.76, La17 2.98", "La14": "Cl81 2.76, Cl54 2.85, Cl55 2.88, Cl59 2.89, Cl82 2.90, Cl56 2.90, Cl76 2.94", "La20": "Cl85 2.76, Cl61 2.85, Cl73 2.88, Cl84 2.89, Cl68 2.89, Cl70 2.90, Cl69 2.93", "La16": "9 Cl at 2.80 to 3.09"}, "gap_eV": {"r²SCAN+rVV10": 4.16, "HSE06-D3(BJ)": 5.48}, "dipole_e_Å": 0.16, "positions_Å": "La14 18.58 9.74 15.98; La16 22.20 16.32 14.21; La20 18.58 18.67 15.98; Cl55 17.50 12.23 15.02; Cl63 20.38 14.20 14.05; Cl73 17.50 16.18 15.02; Cl81 20.50 11.62 16.61; Cl85 20.50 16.79 16.61"}, {"state": "La(hfac)₃", "formula": "LaC₁₅H₃O₆F₁₈", "bonded_neighbours_Å": {"La1": "O42 2.41, O14 2.41, O2 2.41, O16 2.41, O28 2.41, O30 2.41"}, "bader_charges_e": {"La1": 2.32, "O2": -1.23, "O14": -1.23, "O16": -1.23, "O28": -1.23, "O30": -1.23, "O42": -1.23}, "homo_lumo_gap_eV": {"r²SCAN+rVV10": 3.34, "HSE06-D3(BJ)": 4.2}, "positions_Å": "La1 10.65 10.73 11.61; O2 9.19 10.95 9.70; C3 9.17 10.57 8.50; C4 7.93 11.02 7.72; F5 7.93 10.61 6.45; F6 7.85 12.36 7.72; F7 6.82 10.54 8.31; C8 10.14 9.80 7.85; C9 11.28 9.36 8.51; C10 12.31 8.52 7.74; F11 13.50 9.15 7.75; F12 11.96 8.30 6.47; F13 12.47 7.33 8.34; O14 11.59 9.57 9.71; H15 10.00 9.55 6.81; O16 10.01 8.72 12.76; C17 9.20 8.39 13.66; C18 9.22 6.89 14.01; F19 8.36 6.56 14.97; F20 8.92 6.17 12.92; F21 10.45 6.53 14.41; C22 8.31 9.22 14.35; C23 8.25 10.59 14.07; C24 7.26 11.46 14.86; F25 7.93 12.42 15.52; F26 6.55 10.77 15.75; F27 6.41 12.06 14.02; O28 8.93 11.22 13.22; H29 7.67 8.81 15.11; O30 11.44 13.01 11.47; C31 12.43 13.67 11.86; C32 12.40 15.15 11.45; F33 13.46 15.83 11.89; F34 11.30 15.74 11.95; F35 12.36 15.25 10.12; C36 13.52 13.20 12.60; C37 13.59 11.86 12.99; C38 14.81 11.39 13.81; F39 15.68 12.37 14.05; F40 15.45 10.41 13.16; F41 14.40 10.90 14.99; O42 12.76 10.95 12.75; H43 14.31 13.87 12.87"}, {"state": "LaCl₃", "formula": "LaCl₃", "bonded_neighbours_Å": {"La1": "Cl3 2.58, Cl4 2.58, Cl2 2.58"}, "bader_charges_e": {"La1": 2.07, "Cl4": -0.69}}]}, "run_times": ["r²SCAN+rVV10 relaxation in our DFT code, with the learned potential PET-MAD choosing the steps, 17 runs (92 to 135 atoms): 38 to 529 s each on 16 vCPUs (AMD EPYC, Intel Xeon).", "r²SCAN+rVV10 single point in our DFT code, with a search for lower electronic states, 17 runs (92 to 135 atoms): 76 to 407 s each on 16 vCPUs (AMD EPYC, Intel Xeon, Intel Xeon 6975P-C).", "search for low forms with the learned potential PET-MAD and D3(BJ), 9 runs (92 to 135 atoms): 737 to 3,985 s each on 16 vCPUs (AMD EPYC, Intel Xeon).", "search for low forms with the learned potential PET-MAD and D3(BJ) (96 atoms): 1,406 s on 32 vCPUs (AMD EPYC).", "rev-vdW-DF2 single point in our DFT code, with a search for lower electronic states, 5 runs (92 to 135 atoms): 58 to 169 s each on 16 vCPUs (AMD EPYC, Intel Xeon).", "RPBE single point in our DFT code, with a search for lower electronic states, 5 runs (92 to 135 atoms): 40 to 142 s each on 16 vCPUs (AMD EPYC, Intel Xeon).", "HSE06-D3(BJ) single point in our DFT code, with a search for lower electronic states, 3 runs (92 to 96 atoms): 18 to 22 s each on one H200.", "ωB97M-V single point in our DFT code, with a search for lower electronic states, 3 runs (96 to 135 atoms): 46 to 95 s each on one H100.", "HSE06-D3(BJ) single point in our DFT code, with a search for lower electronic states, 2 runs (122 to 135 atoms): 23 to 24 s each on one H100.", "search for a molecule's low forms with the learned potential OrbMol-v2, 4 runs (2 to 43 atoms): 9 to 419 s each on 8 vCPUs (AMD EPYC).", "r²SCAN+rVV10 relaxation of a molecule in our DFT code, with the learned potential OrbMol-v2 choosing the steps, 4 runs (2 to 43 atoms): 13 to 311 s each on 16 vCPUs (AMD EPYC).", "r²SCAN+rVV10 single point of a molecule in our DFT code, with a search for lower electronic states, 2 runs (15 to 43 atoms): 29 to 159 s each on 16 vCPUs (AMD EPYC).", "rev-vdW-DF2 single point of a molecule in our DFT code, with a search for lower electronic states, 2 runs (15 to 43 atoms): 20 to 129 s each on 16 vCPUs (AMD EPYC).", "RPBE single point of a molecule in our DFT code, with a search for lower electronic states, 2 runs (15 to 43 atoms): 13 to 40 s each on 16 vCPUs (AMD EPYC).", "HSE06-D3(BJ) single point of a molecule in our DFT code, with a search for lower electronic states, 2 runs (15 to 43 atoms): 19 to 26 s each on one H200.", "ωB97M-V single point of a molecule in our DFT code, with a search for lower electronic states, 2 runs (15 to 43 atoms): 22 to 51 s each on one H200.", "r²SCAN+rVV10 single point of a molecule in our DFT code, with a search for lower electronic states, 2 runs (2 to 4 atoms): 37 to 38 s each on 8 vCPUs (AMD EPYC).", "rev-vdW-DF2 single point of a molecule in our DFT code, with a search for lower electronic states, 2 runs (2 to 4 atoms): 21 to 26 s each on 8 vCPUs (AMD EPYC).", "RPBE single point of a molecule in our DFT code, with a search for lower electronic states, 2 runs (2 to 4 atoms): 9 to 13 s each on 8 vCPUs (AMD EPYC).", "HSE06-D3(BJ) single point of a molecule in our DFT code, with a search for lower electronic states, 2 runs (2 to 4 atoms): 17 to 31 s each on 8 vCPUs (AMD EPYC).", "ωB97M-V single point of a molecule in our DFT code, with a search for lower electronic states, 2 runs (2 to 4 atoms): 60 to 78 s each on 8 vCPUs (AMD EPYC).", "ωB97M-V single point in our DFT code, with a search for lower electronic states, 2 runs (92 atoms): 45 to 48 s each on one H200.", "r²SCAN+rVV10 single point of the bulk crystal in our DFT code, with a search for lower electronic states (8 atoms): 7 s on 16 vCPUs (AMD EPYC).", "rev-vdW-DF2 single point of the bulk crystal in our DFT code, with a search for lower electronic states (8 atoms): 5 s on 16 vCPUs (AMD EPYC).", "RPBE single point of the bulk crystal in our DFT code, with a search for lower electronic states (8 atoms): 5 s on 16 vCPUs (AMD EPYC).", "HSE06-D3(BJ) single point of the bulk crystal in our DFT code, with a search for lower electronic states (8 atoms): 97 s on 16 vCPUs (AMD EPYC).", "ωB97M-V single point of the bulk crystal in our DFT code, with a search for lower electronic states (8 atoms): 18 s on one H200."]}